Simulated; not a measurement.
{"formula": "Sr2MgSbAs", "space_group": "Cmc2_1", "property": "relaxed structure and formation energy", "method": {"name": "r²SCAN+rVV10", "program": "dft", "known_error": "On compounds with a large volume per atom in our tests, it missed measured formation enthalpies by 0.06 eV per atom and volumes by 1.7% on average. Its competing phases and elements may have used any of our builds. Put on one zero, their energies agreed within 0.13 meV per atom in nine of ten, but about one magnetic run in fifty ended in another state."}, "notes": ["A learned potential took the relaxation's first steps, and DFT finished it. No distortion of lower symmetry was looked for, except any that an order of spins or orbitals brings, so the crystal may be unstable against one.", "The values with spin–orbit coupling rest on a further run, with no atom moved. All the others leave it out.", "The hull is built from a list of measured and predicted phases of these elements, in the same method. Most of those were relaxed by a learned potential and then loosely by DFT, which in a few left the potential's cell as it was.", "A label such as Sr1 counts that element's sites, in the structure's order.", "Our list of phases has no other structure of this formula, so none was compared.", "The gap in r²SCAN+rVV10 is typically 20 to 30% too narrow, by our tests."], "values": {"formation_energy_eV_per_atom": -1.203, "energy_above_hull_meV_per_atom": 5, "cohesive_energy_eV_per_atom": 3.52, "band_gap_eV": 1.21, "gap_is_direct": false, "least_direct_gap_eV": 1.34, "density_g_per_cm3": 4.22, "volume_Å3_per_atom": 31.18, "magnetic_order": "none", "formation_energy_with_spin_orbit_eV_per_atom": -1.204, "band_gap_with_spin_orbit_eV": 1.13, "least_direct_gap_with_spin_orbit_eV": 1.26, "dimensions_of_bonding": 3, "is_polar": true, "nearest_neighbours_Å": {"Mg–As": 2.67, "Mg–Sb": 2.94, "Sr–As": 3.06}, "neighbours": {"Sr1": "1 As at 3.06 Å and 4 Sb at 3.33 Å [1 more As at 4.04 Å]", "Sr2": "3 As (1 at 3.12 and 2 at 3.19 Å) and 2 Sb at 3.41 Å [SrAs₃, with angles of 91 and 117°]", "Mg": "2 As at 2.67 Å (117° apart) and 2 Sb at 2.94 and 3.01 Å [MgAs₂Sb₂ tetrahedron, angles 102 to 117°]", "Sb": "2 Mg at 2.94 and 3.01 Å (122° apart) and 6 Sr (4 at 3.33 and 2 at 3.41 Å)", "As": "2 Mg at 2.67 Å (117° apart) and 4 Sr (1 at 3.06, 1 at 3.12 and 2 at 3.19 Å)"}, "shortest_distances_of_other_pairs_Å": {"Sr–Mg": 3.49}, "lowest_mixture_of_other_formulas": [{"formula": "Sr3Sb2", "space_group": "Pnma", "share_of_atoms": 0.5, "formation_energy_eV_per_atom": -1.257, "structure_is_by_analogy": true}, {"formula": "SrMg2As2", "space_group": "P-3m1", "share_of_atoms": 0.5, "formation_energy_eV_per_atom": -1.161, "structure_is_from": "the Materials Project"}], "energy_above_that_mixture_meV_per_atom": 5}, "structure": {"cell": {"a": 4.555, "b": 17.025, "c": 8.041}, "sites": [["Sr", "4a", 0, 0.0393, 0], ["Sr", "4a", 0, 0.2129, 0.3603], ["Mg", "4a", 0, 0.403, 0.1572], ["Sb", "4a", 0, 0.4332, 0.7966], ["As", "4a", 0, 0.1697, 0.7377]], "relaxed_in": "r²SCAN+rVV10", "before_relaxation": {"source": "a calculated one from the Open Quantum Materials Database", "space_group": "Cmc2_1", "cell": {"a": 4.575, "b": 17.159, "c": 8.117}, "sites": [["Sr", "4a", 0, 0.0399, 0], ["Sr", "4a", 0, 0.2125, 0.3643], ["Mg", "4a", 0, 0.4028, 0.1585], ["Sb", "4a", 0, 0.4332, 0.7975], ["As", "4a", 0, 0.1708, 0.74]]}}, "notes_on_the_results": {"notes": ["Through its 1 As, Sr1 shares corners with 3 Sr (Sr–As–Sr 104 to 147°). Through its 3 As, Sr2 shares corners with 9 Sr (Sr–As–Sr 91 to 147°). That count leaves out Mg and Sb.", "The formation energy is relative to fcc Sr (ferromagnetic in r²SCAN+rVV10, unlike the real metal; the moments lower that metal by about 8 meV per Sr atom), hcp Mg, rhombohedral Sb and grey As.", "No moments survive from a start with parallel spins.", "The band gap is indirect, from Γ to the zone-boundary point k = (0, 1, 0). The least direct gap lies at Γ. Here k is in the reciprocal axes of the conventional cell."]}, "run_times": {"relaxation_and_ground_state": ["The learned potential PET-MAD, first guess at the structure, which DFT may not use (10 atoms): 14 s on 4 vCPUs (Intel Xeon).", "r²SCAN+rVV10 single point, 3 runs (10 atoms): from 20 s (45 k-points, spin-polarised) to 26 s (144 k-points) on 4 vCPUs (AMD EPYC), summing to 70 s.", "r²SCAN+rVV10 relaxation (10 atoms, 45 k-points, 5 steps): 11 s on 16 vCPUs (AMD EPYC).", "r²SCAN+rVV10 single point with band energies (10 atoms, 45 k-points, bands at 62 k-points): 13 s on 16 vCPUs (AMD EPYC).", "r²SCAN+rVV10 single point with band energies (10 atoms, 45 k-points, bands at 17 k-points): 17 s on 4 vCPUs (AMD EPYC).", "r²SCAN+rVV10+SOC single point with band energies (10 atoms, 24 k-points, bands at 9 k-points): 18 s on 16 vCPUs (AMD EPYC).", "Together these used 18 vCPU-minutes."]}}